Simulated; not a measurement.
{"formula": "Y2AgAu3Ga4", "space_group": "P-4m2", "property": "orbital make-up of the electronic states", "method": {"name": "r²SCAN, with Löwdin's projections of the states", "program": "our DFT code", "known_error": "In our tests on 61 crystals, our DFT code and VASP agreed within 0.05 eV on a centre and 1 point on a share nine times in ten, but another choice of orbitals often changes a share by 10 to 60% of itself, and typically moves a centre by 0.1 eV, or by 0.3 for an early metal's d and 0.7 for a metal's p."}, "notes": ["Our DFT code projects the states on free atoms' orbitals, made orthogonal by Löwdin's method, and our own script averages over energy, so counts and shares are approximate.", "A shell's centre is the mean energy of the middle 80% of its filled states, over all its element's atoms, and its marks are the means around their 10% and 90% points. Its count includes its share of the bonds, so a formally empty shell has one too.", "Energies are from the Fermi level, and states are counted down to −12 eV, or −17 for Y 4d, Ga 4s and Ga 4p. A shell may have gaps between its marks, so its centre is a mean and needn't be a level. Weight in a distant band can pull a mark far out, and the centre too.", "Densities of states are of both spins, and are converged to about 5%, except beside narrow peaks and in dips. Those at the Fermi level are averaged over about 0.1 eV, so beside a steep edge they take in its tail.", "The rest of the states lies in shells that aren't named, such as most elements' outer s, or in no orbital, as between the atoms. Most metals' empty p shells aren't projected on, so their neighbours' counts and shares take in part of that weight.", "The d shell of Y is wide enough to take in part of the neighbours' states, so its weight in the filled states and at the Fermi level can be too high.", "These states are calculated without spin–orbit coupling, which would split Au 5d."], "values": {"filled_shells": {"Y 4d": {"electrons_per_atom": 2.0, "centre_eV": -2.34, "lower_mark_eV": -7.0, "upper_mark_eV": -0.3}, "Ag 4d": {"electrons_per_atom": 9.7, "centre_eV": -5.32, "lower_mark_eV": -6.4, "upper_mark_eV": -4.1}, "Au 5d": {"electrons_per_atom": 9.5, "centre_eV": -5.43, "lower_mark_eV": -6.6, "upper_mark_eV": -3.9}, "Ga 4s": {"electrons_per_atom": 1.2, "centre_eV": -6.87, "lower_mark_eV": -9.5, "upper_mark_eV": -2.0}, "Ga 4p": {"electrons_per_atom": 2.5, "centre_eV": -3.27, "lower_mark_eV": -7.2, "upper_mark_eV": -0.5}}, "states_at_the_fermi_level_per_eV_per_atom": 0.43, "mean_states_per_eV_per_atom_in_ranges_from_the_fermi_level": {"−1.5 to 0 eV": 0.47, "−0.3 to 0 eV": 0.43, "0 to 0.3 eV": 0.4, "0 to 1.5 eV": 0.33}, "shares_at_the_fermi_level_percent": {"Ga 4p": 39, "Y 4d": 38, "Au 5d": 8, "Ga 4s": 4, "Ag 4d": 2, "the rest": 9}, "states_at_the_fermi_level_per_eV_per_atom_of_its_element": {"Y 4d": 0.83, "Ag 4d": 0.091, "Au 5d": 0.11, "Ga 4s": 0.045, "Ga 4p": 0.42}}, "structure": {"cell": {"a": 4.252, "c": 10.808}, "sites": [["Y", "2g", 0, 0.5, 0.2488], ["Ag", "1a", 0, 0, 0], ["Au", "1b", 0.5, 0.5, 0], ["Au", "2g", 0, 0.5, 0.6351], ["Ga", "1c", 0.5, 0.5, 0.5], ["Ga", "1d", 0, 0, 0.5], ["Ga", "2g", 0, 0.5, 0.8632]], "relaxed_in": "r²SCAN", "starting_structure": "a calculated one from the Alexandria database"}, "ground_state": {"method": "r²SCAN", "program": "our DFT code", "energy_above_hull_meV_per_atom": 19, "magnetic_order": "none"}, "notes_on_the_results": {"notes": ["Within 1.5 eV of the Fermi level the density of states, per eV and atom and averaged over about 0.1 eV, is highest (0.52) at −0.95 eV. Within 1.5 eV of the Fermi level it is lowest (0.28) at +1.40 eV."]}, "run_times": {"this_property": ["Our DFT code, r²SCAN single point with density of states (10 atoms, 256 k-points, 1,536-point k-mesh for the density of states): 35 s on 16 vCPUs (AMD EPYC)."]}}